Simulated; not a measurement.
{"series": "N2H4* → NH2NH* + H* on Rh(111)", "what_changes": "the layer that covers the face", "about": "These values are gathered from the members' own records, and the series may have further members that aren't given here. A pair of members is compared in the methods that have both. The methods disagree on it if two put it in opposite orders, each by more than any stated margin, and it's otherwise too close to tell if one is within that margin. Signs are counted likewise. A percentage is null where the mean size is within the margin. Agreement between methods doesn't show that they're right.", "quantities": [{"quantity": "the top above the free molecule, in eV", "methods_and_checks": ["Plane-wave PAW DFT. rev-vdW-DF2 made the structures and vibrations, from starts that learned potentials proposed, and r²SCAN+rVV10, optB88-vdW and RPBE are single points on those structures. optB88-vdW is close kin to rev-vdW-DF2, so their agreement shows little. RPBE has no dispersion, so it binds large fragments too weakly, to the slab and to each other. A star marks what is adsorbed. Energies are electronic, with no zero-point energy unless they say so. PET-MAD ran with D3 dispersion. A covered cell keeps its whole layer, and no barrier to getting through that is counted. Against 15 barriers of small molecules on Ru, Rh, Ir and NiAl, derived from measurements (three are those of functionals that match molecular beams, one of them RPBE), the mean absolute error was 0.41 eV (46% of the mean size) in rev-vdW-DF2, 0.50 (55%) in r²SCAN+rVV10, 0.35 (39%) in optB88-vdW and 0.16 (18%) in RPBE. On average rev-vdW-DF2 put the 7 from the gas 0.56 eV (77%) too low, the 5 splittings on the surface 0.29 eV (31%) too low and the 3 recombinations 0.28 eV (22%) too high. In rev-vdW-DF2, 29 differences between them of over 0.2 eV (0.87 on average) were 58% off, and 86% had the right sign. So rev-vdW-DF2 missed our pass mark (0.2 eV and 25%, with differences under 50% off and 85% right in sign). RPBE met it. Trends between faces are barely tested. No measured case had a halogen, a precursor or a large ligand, or was on Mo or a silicide. That check is of clean faces. Among spectators only two values were checked, water's binding among O on Ru and CO's barrier to burning among O on Rh (with 0.44 of a layer, against the measured 0.5), and the mean absolute error was 0.18 eV (20% of the mean size) in rev-vdW-DF2, 0.33 (37%) in r²SCAN+rVV10, 0.18 (21%) in optB88-vdW and 0.27 (30%) in RPBE. These are too few for a pass."], "members": [{"member": "none", "rev-vdW-DF2": -0.73, "r²SCAN+rVV10": -0.88, "optB88-vdW": -0.66, "RPBE": 0.28}, {"member": "(Cp)*, 2 in the cell, or 1.3 a nm² (Cp is cyclopentadienyl, C5H5)", "note": "Its own record lists doubts.", "rev-vdW-DF2": -0.55, "r²SCAN+rVV10": -0.71, "optB88-vdW": -0.5, "RPBE": 0.46}, {"member": "acac*, 2 in the cell, or 1.3 a nm² (acac is acetylacetonate, C5H7O2)", "note": "Its own record lists doubts.", "rev-vdW-DF2": -0.84, "r²SCAN+rVV10": -0.99, "optB88-vdW": -0.8, "RPBE": 0.23}, {"member": "hfac*, 2 in the cell, or 1.3 a nm² (hfac is hexafluoroacetylacetonate, C5HO2F6)", "note": "Its own record lists doubts.", "rev-vdW-DF2": -1.08, "r²SCAN+rVV10": -1.22, "optB88-vdW": -1.05, "RPBE": 0.05}, {"member": "(Cp)*, 3 in the cell, or 1.9 a nm² (Cp is cyclopentadienyl, C5H5)", "note": "Its own record lists doubts.", "rev-vdW-DF2": -0.4, "r²SCAN+rVV10": -0.55, "optB88-vdW": -0.36, "RPBE": 0.66}, {"member": "(EtCp)*, 3 in the cell, or 1.9 a nm² (EtCp is ethylcyclopentadienyl, C7H9)", "note": "Its own record lists doubts.", "rev-vdW-DF2": -0.3, "r²SCAN+rVV10": -0.4, "optB88-vdW": -0.27, "RPBE": 0.52}, {"member": "(MeCp)*, 3 in the cell, or 1.9 a nm² (MeCp is methylcyclopentadienyl, C6H7)", "note": "Its own record lists doubts.", "rev-vdW-DF2": -0.43, "r²SCAN+rVV10": -0.56, "optB88-vdW": -0.4, "RPBE": 0.75}, {"member": "acac*, 3 in the cell, or 1.9 a nm² (acac is acetylacetonate, C5H7O2)", "note": "Its own record lists doubts.", "rev-vdW-DF2": -0.76, "r²SCAN+rVV10": -0.9, "optB88-vdW": -0.72, "RPBE": 0.41}, {"member": "CH2CHCH2*, 2 in the cell, or 2.0 a nm²", "note": "Its own record lists doubts.", "rev-vdW-DF2": -0.49, "r²SCAN+rVV10": -0.66, "optB88-vdW": -0.45, "RPBE": 0.55}, {"member": "Me-amd*, 4 in the cell, or 2.5 a nm² (Me-amd is N,N'-dimethylacetamidinate, C4H9N2)", "note": "Its own record lists doubts.", "rev-vdW-DF2": -0.51, "r²SCAN+rVV10": -0.68, "optB88-vdW": -0.48, "RPBE": 0.81}, {"member": "CH2CHCH2*, 3 in the cell, or 3.0 a nm²", "note": "Its own record lists doubts.", "rev-vdW-DF2": -0.36, "r²SCAN+rVV10": -0.55, "optB88-vdW": -0.31, "RPBE": 0.96}, {"member": "PF3*, 3 in the cell, or 3.0 a nm²", "note": "Its own record lists doubts.", "r²SCAN+rVV10": -1.01, "optB88-vdW": -0.82, "RPBE": 0.28}, {"member": "Cl*, 4 in the cell, or 4.0 a nm²", "note": "Its own record lists doubts.", "rev-vdW-DF2": -0.59, "r²SCAN+rVV10": -0.79, "optB88-vdW": -0.54, "RPBE": 0.53}, {"member": "NH*, 4 in the cell, or 4.0 a nm²", "note": "Its own record lists doubts.", "rev-vdW-DF2": -0.4, "r²SCAN+rVV10": -0.6, "optB88-vdW": -0.33, "RPBE": 0.67}, {"member": "Cl*, 6 in the cell, or 6.0 a nm²", "note": "Its own record lists doubts.", "rev-vdW-DF2": -0.55, "r²SCAN+rVV10": -0.72, "optB88-vdW": -0.55, "RPBE": 0.53}, {"member": "NH*, 8 in the cell, or 7.9 a nm²", "note": "Its own record lists doubts. ", "rev-vdW-DF2": 0.69, "r²SCAN+rVV10": 0.51, "optB88-vdW": 0.75, "RPBE": 1.84}, {"member": "CO*, 10 in the cell, or 9.9 a nm²", "note": "Its own record lists doubts.", "rev-vdW-DF2": -0.65, "r²SCAN+rVV10": -0.87, "optB88-vdW": -0.43, "RPBE": 1.07}, {"member": "F*, 12 in the cell, or 11.9 a nm²", "note": "Its own record lists doubts.", "r²SCAN+rVV10": -1.05, "optB88-vdW": -0.76, "RPBE": 0.62}]}]}